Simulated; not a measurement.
{"material": "amorphous SiO₂/largely crystalline HfO₂ with an oxide layer of Th, at 3.6×10¹⁴ cations/cm²", "family": "thinner and thicker dipole layers between amorphous silica and largely crystalline hafnia", "design": {"dopant": "Th", "codopant": null, "share": 50, "cations": 4}, "added_cations_1e14_per_cm2": {"Th": 3.63}, "method": "Learned potentials made this structure. NEP89 quenched the two films, and PET-MAD relaxed them, and then, with every mass set to 25 u, melted the middle of the stack at 5000 K, held it at 3200 K for 4.5 ps, cooled it to 1400 K in 9 ps and then to 100 K, and relaxed it. r²SCAN at 500 eV (PAW, Γ point, dipole correction) then relaxed it for up to 12 steps, towards 0.12 eV/Å. Atoms tagged 0 stayed where the potentials put them, and those tagged 2 moved as one body. The undoped stacks' and crystalline oxides' values were calculated beforehand in the DFT code, with the same PAW files. A threshold shift is the vacuum step of a blank, which is the same stack with a layer of HfO₂, less this stack's. The blank's layer has as many cations as this one. What HSE06 adds to the blank is taken from a blank with eight. No cell was tested for whether bonds still join the silica to the hafnia.", "check_against_measurements": "At this dose the method failed its check. With La, Al and Y, mean shifts from the blank were 0.165 V off, where predicting no shift gives 0.166, though the three came out in the measured order. From the stack with no layer, which wasn't the check's zero, they were 0.05 V off. The measured values were interpolated or scaled from other doses, and the other elements and quantities are unchecked at this one. No measured shift was compared for Th.", "limits": "There is no silicon channel, gate metal or fixed charge, and the layer was put at the interface by hand. The potentials have no explicit long-range electrostatics. PET-MAD's energies favour large dipoles more than r²SCAN's do, so it probably exaggerates differences between layers. The slab's free faces can set its gap. The melt's height is fixed by an assumed volume for each oxide, which the added thickness mostly repeats.", "note": "This is one small glass. Its step scatters from glass to glass by 0.6 to 1.2 V, depending on the layer, so only the mean of many is a prediction. A state's shares are as the DFT code divides it among the atoms, and another division would give other shares.", "zero_of_the_shifts": "The blank only adds HfO₂ to HfO₂, which should shift nothing, yet its vacuum step lies 0.21 ± 0.05 V from that of the stack with no layer, for an unknown cause. So the zero of these shifts is unsure by about that much, and those from the blank were mostly more negative than the measured ones.", "threshold_shift_of_all_cells_V": {"mean": -0.391, "standard_error": 0.071, "cells": 128, "mean_from_the_stack_with_no_layer": -0.178}, "r2SCAN": {"vacuum_step_hafnia_less_silica_eV": -1.786, "slab_gap_eV": 4.385, "highest_filled_state_shares": {"O": 0.95, "Si": 0.0, "Hf": 0.05, "Th": 0.0}, "lowest_empty_state_shares": {"O": 0.4, "Si": 0.0, "Hf": 0.53, "Th": 0.07}, "threshold_shift_V": 0.173, "largest_force_left_eV_per_angstrom": 0.092, "dopants": {"Th": {"effective_coordination_number": 5.85, "oxygen_bond_angstrom": 2.354, "share_of_its_oxygens_on_Si": 0.4, "share_of_its_oxygens_on_Hf": 0.6}}, "Si_O_Si_bridges": 43, "oxygens_on_one_Si": 10, "O_O_bonds": 0}, "structure_from_the_learned_potentials": {"cell_angstrom": [10.5, 10.5, 28.0], "elements": "O O O O O O Si O O O O Si O Si O O O O O O Si Si O O O Si O O Si Si O O Si O O O Si Si O O O Si O Si O Si O O O O O Si Si Si O O Si Si O Si O Si O Si O O O Si O O O Si O Hf Hf O O Hf O Hf Hf O O Hf O O Hf O O O O O Hf Hf Hf O O O O O O Hf O Hf O O O Hf O Hf O Hf Hf Hf O O Hf O O O O O O Hf O O O O O O O O Hf O O O Hf Hf O O Hf Hf O O Th O Th O Th O O O Th O O O", "tags": "011100101001001010101011100101000010110010110100011001110010010011011101122211221122222221111111222122221222111221111121211112221121122121222111111111111111", "positions_angstrom": [[5.513, 0.102, 5.569], [9.415, 0.726, 9.809], [7.656, 8.622, 14.199], [6.337, 7.068, 10.221], [1.048, 9.253, 6.332], [4.401, 6.578, 8.457], [4.37, 3.658, 9.716], [0.268, 1.223, 5.528], [8.068, 1.869, 11.785], [9.171, 1.807, 7.514], [7.974, 6.078, 5.4], [7.445, 2.138, 13.27], [6.774, 4.021, 6.378], [9.333, 6.546, 8.141], [8.243, 9.82, 11.718], [2.059, 8.61, 8.646], [8.732, 7.427, 12.206], [5.366, 3.629, 8.459], [9.45, 6.612, 9.74], [2.837, 3.448, 9.019], [5.119, 7.683, 9.38], [8.251, 4.642, 6.178], [4.983, 4.9, 10.631], [7.803, 5.173, 11.182], [8.446, 2.851, 14.351], [6.03, 10.327, 8.583], [4.247, 4.987, 6.415], [6.669, 0.355, 9.984], [10.263, 1.562, 8.666], [2.383, 8.328, 10.211], [8.074, 7.434, 7.586], [4.642, 2.486, 6.16], [9.298, 1.867, 5.894], [9.106, 3.44, 5.456], [4.116, 1.095, 13.034], [2.879, 0.58, 6.068], [8.103, 0.598, 10.762], [1.503, 5.748, 11.635], [4.71, 0.629, 8.042], [7.489, 8.835, 5.473], [6.955, 0.78, 13.994], [4.408, 0.924, 6.452], [1.783, 6.847, 10.51], [4.588, 2.561, 12.481], [7.22, 0.104, 7.529], [3.262, 5.054, 13.915], [5.75, 8.758, 8.346], [9.016, 5.047, 7.567], [2.831, 7.26, 6.512], [2.454, 6.062, 12.918], [1.798, 9.343, 11.294], [1.318, 0.357, 6.448], [1.547, 7.996, 7.238], [1.696, 3.018, 10.164], [3.603, 3.65, 13.168], [1.851, 4.29, 11.133], [7.268, 7.373, 6.153], [4.265, 6.544, 6.835], [2.068, 4.615, 14.976], [5.257, 3.793, 6.847], [1.049, 0.831, 7.985], [6.256, 5.763, 11.189], [5.643, 7.14, 6.193], [7.098, 10.354, 5.917], [4.505, 2.492, 10.856], [4.014, 8.338, 10.361], [0.276, 7.023, 7.521], [8.681, 8.87, 12.921], [6.076, 3.007, 13.007], [0.298, 2.929, 9.346], [8.124, 0.929, 5.256], [9.085, 6.188, 11.254], [5.321, 1.864, 18.605], [0.231, 1.905, 22.314], [0.231, 7.16, 22.312], [5.484, 3.058, 22.735], [2.004, 10.094, 19.167], [5.53, 3.336, 17.232], [8.985, 8.309, 22.737], [8.982, 9.745, 21.208], [2.492, 2.79, 15.977], [8.94, 10.175, 18.97], [1.976, 8.307, 22.738], [7.231, 7.161, 22.317], [7.231, 0.656, 20.727], [3.73, 0.655, 20.725], [1.981, 4.494, 21.215], [5.482, 8.309, 22.744], [8.982, 5.867, 22.685], [5.537, 4.544, 19.019], [2.153, 1.731, 17.69], [7.425, 2.291, 17.242], [5.539, 8.495, 17.513], [2.372, 8.598, 16.205], [7.128, 0.671, 18.533], [0.178, 6.047, 17.394], [7.235, 3.382, 20.92], [3.731, 5.907, 20.73], [0.234, 5.898, 20.732], [6.788, 10.083, 16.887], [0.233, 3.372, 20.923], [3.731, 7.158, 22.316], [5.478, 0.618, 22.682], [1.98, 9.742, 21.207], [4.479, 5.601, 14.764], [0.231, 8.622, 20.914], [1.984, 5.865, 22.686], [5.483, 4.498, 21.211], [10.011, 2.333, 18.296], [3.648, 0.653, 18.607], [9.585, 0.514, 16.402], [5.481, 9.746, 21.213], [8.985, 4.496, 21.214], [7.166, 5.892, 18.511], [3.328, 7.291, 17.416], [8.984, 6.361, 15.099], [0.154, 4.329, 18.43], [5.508, 9.887, 19.103], [1.979, 3.054, 22.743], [6.72, 4.935, 16.743], [3.732, 3.38, 20.926], [2.942, 9.589, 14.534], [2.01, 4.674, 19.118], [3.738, 5.717, 18.572], [8.818, 4.77, 19.063], [8.98, 0.615, 22.681], [3.732, 8.629, 20.928], [0.231, 0.648, 20.729], [5.455, 6.992, 18.823], [1.57, 1.687, 14.689], [7.23, 5.908, 20.733], [0.771, 9.382, 17.074], [0.287, 5.692, 15.5], [8.982, 3.057, 22.74], [5.479, 5.867, 22.685], [3.941, 9.92, 17.03], [7.232, 1.912, 22.31], [0.264, 0.459, 18.421], [7.23, 8.629, 20.926], [1.98, 0.613, 22.679], [3.73, 1.908, 22.311], [9.128, 2.359, 16.193], [0.183, 3.711, 16.37], [5.3, 8.189, 15.537], [1.716, 0.332, 12.892], [0.989, 7.524, 15.238], [5.129, 10.481, 14.864], [1.777, 1.743, 11.155], [9.301, 8.734, 15.925], [9.998, 9.441, 13.713], [7.486, 7.522, 17.306], [4.449, 2.106, 15.886], [6.582, 6.426, 14.752], [10.418, 5.62, 12.009], [6.01, 6.228, 12.691], [3.723, 4.247, 17.174]]}, "structure_after_r2SCAN": {"cell_angstrom": [10.5, 10.5, 28.0], "elements": "O O O O O O Si O O O O Si O Si O O O O O O Si Si O O O Si O O Si Si O O Si O O O Si Si O O O Si O Si O Si O O O O O Si Si Si O O Si Si O Si O Si O Si O O O Si O O O Si O Hf Hf O O Hf O Hf Hf O O Hf O O Hf O O O O O Hf Hf Hf O O O O O O Hf O Hf O O O Hf O Hf O Hf Hf Hf O O Hf O O O O O O Hf O O O O O O O O Hf O O O Hf Hf O O Hf Hf O O Th O Th O Th O O O Th O O O", "tags": "011100101001001010101011100101000010110010110100011001110010010011011101122211221122222221111111222122221222111221111121211112221121122121222111111111111111", "positions_angstrom": [[5.513, 0.102, 5.569], [9.393, 0.764, 9.831], [7.306, 8.603, 14.103], [6.308, 7.028, 10.204], [1.048, 9.253, 6.332], [4.401, 6.578, 8.457], [4.358, 3.61, 9.695], [0.268, 1.223, 5.528], [7.973, 1.893, 11.793], [9.171, 1.807, 7.514], [7.974, 6.078, 5.4], [7.3, 2.168, 13.259], [6.774, 4.021, 6.378], [9.333, 6.546, 8.141], [8.19, 9.86, 11.717], [2.059, 8.61, 8.646], [8.491, 7.419, 12.124], [5.366, 3.629, 8.459], [9.414, 6.582, 9.742], [2.837, 3.448, 9.019], [5.107, 7.684, 9.377], [8.251, 4.642, 6.178], [4.915, 4.853, 10.619], [7.733, 5.125, 11.184], [8.281, 2.972, 14.29], [6.03, 10.327, 8.583], [4.247, 4.987, 6.415], [6.64, 0.376, 9.98], [10.263, 1.562, 8.666], [2.359, 8.228, 10.186], [8.074, 7.434, 7.586], [4.642, 2.486, 6.16], [9.298, 1.867, 5.894], [9.106, 3.44, 5.456], [4.032, 0.956, 12.915], [2.879, 0.58, 6.068], [8.06, 0.636, 10.757], [1.42, 5.714, 11.578], [4.71, 0.629, 8.042], [7.489, 8.835, 5.473], [6.859, 0.835, 14.063], [4.408, 0.924, 6.452], [1.796, 6.718, 10.392], [4.463, 2.447, 12.4], [7.22, 0.104, 7.529], [3.048, 4.856, 13.808], [5.75, 8.758, 8.346], [9.016, 5.047, 7.567], [2.831, 7.26, 6.512], [2.429, 5.993, 12.823], [1.668, 9.164, 11.273], [1.318, 0.357, 6.448], [1.547, 7.996, 7.238], [1.661, 2.994, 10.103], [3.375, 3.467, 13.028], [1.63, 4.212, 11.136], [7.268, 7.373, 6.153], [4.265, 6.544, 6.835], [1.755, 4.447, 14.754], [5.257, 3.793, 6.847], [1.049, 0.831, 7.985], [6.183, 5.719, 11.162], [5.643, 7.14, 6.193], [7.098, 10.354, 5.917], [4.497, 2.402, 10.78], [3.988, 8.308, 10.371], [0.276, 7.023, 7.521], [8.428, 8.82, 12.9], [5.904, 2.976, 12.976], [0.272, 2.958, 9.275], [8.124, 0.929, 5.256], [8.986, 6.183, 11.245], [4.912, 1.68, 18.442], [-0.197, 1.725, 22.148], [-0.197, 6.98, 22.146], [5.056, 2.878, 22.57], [1.589, 9.916, 19.009], [5.134, 3.146, 17.066], [8.557, 8.129, 22.571], [8.554, 9.565, 21.042], [2.107, 2.636, 15.838], [8.545, 9.988, 18.796], [1.548, 8.127, 22.572], [6.803, 6.981, 22.151], [6.802, 0.476, 20.562], [3.302, 0.475, 20.56], [1.553, 4.314, 21.05], [5.054, 8.129, 22.579], [8.554, 5.687, 22.52], [5.123, 4.359, 18.857], [1.729, 1.552, 17.544], [7.026, 2.081, 17.083], [5.083, 8.291, 17.396], [2.098, 8.448, 15.956], [6.711, 0.482, 18.368], [-0.3, 5.901, 17.171], [6.806, 3.202, 20.755], [3.303, 5.727, 20.564], [-0.194, 5.718, 20.567], [6.362, 9.892, 16.743], [-0.195, 3.192, 20.757], [3.302, 6.978, 22.151], [5.05, 0.438, 22.516], [1.552, 9.562, 21.041], [4.272, 5.275, 14.719], [-0.197, 8.442, 20.748], [1.556, 5.685, 22.521], [5.055, 4.318, 21.045], [9.611, 2.205, 18.139], [3.229, 0.483, 18.434], [9.226, 0.362, 16.304], [5.053, 9.566, 21.047], [8.557, 4.316, 21.049], [6.757, 5.696, 18.364], [3.011, 7.155, 17.26], [8.672, 6.295, 14.897], [-0.246, 4.237, 18.263], [5.091, 9.696, 18.954], [1.551, 2.874, 22.578], [6.402, 4.708, 16.613], [3.304, 3.2, 20.76], [2.716, 9.491, 14.347], [1.599, 4.545, 18.956], [3.342, 5.547, 18.414], [8.405, 4.601, 18.912], [8.552, 0.435, 22.515], [3.304, 8.449, 20.762], [-0.198, 0.468, 20.563], [5.05, 6.796, 18.71], [1.21, 1.563, 14.525], [6.802, 5.728, 20.567], [0.497, 9.248, 16.838], [-0.075, 5.482, 15.268], [8.554, 2.877, 22.575], [5.051, 5.687, 22.519], [3.565, 9.767, 16.877], [6.804, 1.732, 22.144], [-0.115, 0.314, 18.242], [6.802, 8.449, 20.76], [1.552, 0.433, 22.513], [3.302, 1.728, 22.146], [8.783, 2.205, 16.117], [-0.086, 3.549, 16.244], [4.895, 8.019, 15.391], [1.602, 0.264, 12.745], [0.758, 7.251, 15.109], [4.983, 10.305, 14.738], [1.769, 1.655, 10.991], [9.022, 8.537, 15.853], [9.741, 9.252, 13.769], [7.035, 7.306, 17.129], [4.07, 1.921, 15.744], [6.284, 6.285, 14.72], [10.345, 5.736, 12.054], [5.832, 6.188, 12.638], [3.312, 4.067, 17.041]]}, "run_times": ["melt and quench of 2 cells with the learned potential PET-MAD, 64 runs (156 atoms): 2,173 to 4,870 s each on 4 vCPUs (AMD EPYC, Intel Xeon).", "r²SCAN relaxation, 128 runs (156 atoms): 116 to 802 s each on 16 vCPUs (AMD EPYC, Intel Xeon).", "HSE06 single point, 4 runs (156 atoms): 356 to 681 s each on 16 vCPUs (AMD EPYC, Intel Xeon)."]}